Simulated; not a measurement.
{"formula": "K3PaSe8", "space_group": "I-42m", "property": "band gap", "method": {"name": "HSE06, without phonons or spin–orbit coupling, but for the values that name the coupling", "program": "dft", "known_error": "In our three tests on gaps that end in an empty f level, HSE06 without spin–orbit coupling lay 0 to 1.1 eV above the measured optical gap."}, "notes": ["The change that spin–orbit coupling makes to the gap is from HSE06 made self-consistent with it.", "Coordinates of k are in the reciprocal axes of the conventional cell.", "The remaining notes are on the crystal's structure and ground state.", "Few compounds of Pa have been made, so a missing competing phase is likelier than usual."], "structure": {"cell": {"a": 8.638, "c": 9.974}, "sites": [["K", "2a", 0, 0, 0], ["K", "4d", 0, 0.5, 0.25], ["Pa", "2b", 0, 0, 0.5], ["Se", "8i", 0.146, 0.146, 0.2804], ["Se", "8i", 0.2334, 0.2334, 0.4942]], "relaxed_in": "r²SCAN+rVV10", "starting_structure": "a guess, made by putting other elements into another crystal's structure, and relaxing or resizing it with learned potentials"}, "values": {"band_gap_eV": 2.1, "gap_type": "indirect", "valence_top_at": "zone-boundary point k = (0.5, 0.5, 0)", "conduction_bottom_at": "zone-boundary point k = (0, 0, 1)", "least_direct_gap_eV": 2.17, "least_direct_gap_at": "zone-boundary point k = (0.5, 0.5, 0)", "band_gap_with_spin_orbit_eV": 1.99, "least_direct_gap_with_spin_orbit_eV": 2.02}, "ground_state": {"method": "r²SCAN+rVV10", "program": "dft", "energy_above_hull_meV_per_atom": 2, "band_gap_eV": 1.39, "band_gap_with_spin_orbit_eV": 1.21, "magnetic_order": "none"}, "run_times": {"this_property": ["HSE06 single point with band energies, 2 runs (12 atoms): 71 s (16 k-points, bands at 1 k-point) and 3.5 min (75 k-points, bands at 5 k-points) on 16 vCPUs (Intel Xeon).", "HSE06+SOC single point with band energies (12 atoms, 16 k-points, bands at 1 k-point): 4.0 min on 32 vCPUs (Intel Xeon).", "Together these used 3.4 vCPU-hours."]}}